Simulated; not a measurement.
{"formula": "GdFeSb3", "space_group": "Pbcm", "property": "Bader charges", "method": {"name": "r²SCAN, with Bader's analysis of the density", "program": "our DFT code", "known_error": "In our tests on over 100 crystals, our DFT code's and VASP's mean charges of an element differed by 0.01 e in the median, and by about 0.3 e at most, in perchlorates, where our DFT code's match a calculation with all the electrons."}, "notes": ["Sites are numbered by element in the order of the structure's list, and are given only where an element's atoms differ by 0.05 e or more.", "A Bader charge is not an oxidation state: in a salt it's usually smaller, and in an alloy it also counts how the atoms share the space.", "Our own script averages the atoms' charges, and gives any maximum of the density on a bond between two like atoms of a non-metal or metalloid to those atoms.", "Electrons between the atoms, as in an electride, count as an atom's unless the density has a maximum there.", "The values leave out spin–orbit coupling.", "The remaining notes are on the crystal's structure and ground state.", "r²SCAN puts the magnetic metals Cr, Fe and Co too low in energy beside many of their compounds, so one that has been made can seem unstable, most of all where that element is among its competing phases.", "r²SCAN can give a metal moments that are too large, or that the real one lacks, and can choose the wrong order."], "structure": {"cell": {"a": 12.722, "b": 6.245, "c": 12.113}, "sites": [["Gd", "4c", 0.197, 0.25, 0], ["Gd", "4d", 0.1895, 0.7173, 0.25], ["Fe", "8e", 0.3987, 0.5493, 0.6454], ["Sb", "4c", 0.4687, 0.25, 0], ["Sb", "4c", 0.7281, 0.25, 0], ["Sb", "4d", 0.2723, 0.2248, 0.25], ["Sb", "4d", 0.4344, 0.5865, 0.25], ["Sb", "8e", 0.0032, 0.5143, 0.6234]], "relaxed_in": "r²SCAN", "starting_structure": "a measured one from the Crystallography Open Database"}, "values": {"mean_charges_e": {"Gd": 1.54, "Fe": 0.15, "Sb": -0.56}, "charges_of_unlike_sites_e": {"Sb1": -0.19, "Sb2": -0.93, "Sb3": -0.88, "Sb4": -0.19, "Sb5": -0.6}, "mean_basin_volumes_Å3": {"Gd": 18.8, "Fe": 13.3, "Sb": 29.4}}, "ground_state": {"method": "r²SCAN", "program": "our DFT code", "energy_above_hull_meV_per_atom": 58, "magnetic_order": "antiferromagnetic"}, "run_times": {"this_property": ["Our DFT code, r²SCAN single point with Bader charges (80 atoms, 48 k-points, spin-polarised): 21 min on 32 vCPUs (Intel Xeon)."]}}